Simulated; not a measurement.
{"series": "added HX (4.1 per nm², or 1/3 for each (1×1) cell of the unreconstructed face), on 4H-SiC(000-1), with one H on each top C atom", "what_changes": "the halogen X", "about": "These values are gathered from the members' own records, and the series may have further members that aren't given here. A pair of members is compared in the methods that have both. The methods disagree on it if two put it in opposite orders, each by more than any stated margin, and it's otherwise too close to tell if one is within that margin. Signs are counted likewise. A percentage is null where the mean size is within the margin. Agreement between methods doesn't show that they're right.", "quantities": [{"quantity": "the mean energy of HX(g) → HX(surface, split or whole), in eV", "methods_and_checks": ["r²SCAN+rVV10, on the lowest structures that a search on learned potentials and DFT's relaxations found. A mean or a change counts from the starting surface. RPBE, rev-vdW-DF2 and HSE06 are single points on the r²SCAN+rVV10 structures and lattice, and of those only rev-vdW-DF2 has dispersion. The cell keeps the untreated lattice, so a modified layer can be strained. Energies have no zero-point, thermal or spin–orbit terms, and none is a barrier. Against measurements, r²SCAN+rVV10 overbound atoms on metals by a mean 12% of their bonds (28% for halogens), where RPBE erred by 5%, and its shifts of levels were off by 38%. Both missed our marks. No binding energy was checked on a semiconductor."], "members": [{"member": "F", "note": "Back bonds broken in the cell: 4. Added atoms that lie beneath a neighbour: 0. Atoms other than H, N, O, S and halogens that lie over 1.2 Å from the starting places that they best match: 2 Si (up to 3.4 Å; 1 lifted by over 1.5 Å, and at most 2.6). Still whole: 0 of the 4 HF.", "r²SCAN+rVV10": -1.24, "RPBE": -0.78, "rev-vdW-DF2": -1.08, "HSE06": -0.98}, {"member": "Cl", "note": "Back bonds broken in the cell: 4. Added atoms that lie beneath a neighbour: 0. Atoms other than H, N, O, S and halogens that lie over 1.2 Å from the starting places that they best match: 2 Si (up to 3.5 Å; 1 lifted by over 1.5 Å, and at most 2.8). Still whole: 0 of the 4 HCl.", "r²SCAN+rVV10": -0.68, "RPBE": -0.21, "rev-vdW-DF2": -0.59, "HSE06": -0.41}], "agreement": {"margin": 0.03, "all methods": {"on_each_member's_sign": {"agree": 2, "disagree": 0}, "on_each_pair's_order": {"agree": 1, "disagree": 0}}, "RPBE against r²SCAN+rVV10": {"on_each_member's_sign": {"agree": 2, "disagree": 0}, "on_each_pair's_order": {"agree": 1, "disagree": 0}, "mean_difference": 0.465, "mean_absolute_difference_as_percent_of_the_mean_size": 48.4, "mean_absolute_difference_in_changes_between_members_as_percent_of_their_mean_size": 1.8}, "rev-vdW-DF2 against r²SCAN+rVV10": {"on_each_member's_sign": {"agree": 2, "disagree": 0}, "on_each_pair's_order": {"agree": 1, "disagree": 0}, "mean_difference": 0.125, "mean_absolute_difference_as_percent_of_the_mean_size": 13.0, "mean_absolute_difference_in_changes_between_members_as_percent_of_their_mean_size": 12.5}, "HSE06 against r²SCAN+rVV10": {"on_each_member's_sign": {"agree": 2, "disagree": 0}, "on_each_pair's_order": {"agree": 1, "disagree": 0}, "mean_difference": 0.265, "mean_absolute_difference_as_percent_of_the_mean_size": 27.6, "mean_absolute_difference_in_changes_between_members_as_percent_of_their_mean_size": 1.8}}}, {"quantity": "the rise of the vacuum level over the slab's inside, in eV", "methods_and_checks": ["r²SCAN+rVV10, on the lowest structures that a search on learned potentials and DFT's relaxations found. A mean or a change counts from the starting surface. RPBE, rev-vdW-DF2 and HSE06 are single points on the r²SCAN+rVV10 structures and lattice, and of those only rev-vdW-DF2 has dispersion. The cell keeps the untreated lattice, so a modified layer can be strained. Energies have no zero-point, thermal or spin–orbit terms, and none is a barrier. Against measurements, r²SCAN+rVV10 overbound atoms on metals by a mean 12% of their bonds (28% for halogens), where RPBE erred by 5%, and its shifts of levels were off by 38%. Both missed our marks. No binding energy was checked on a semiconductor. A rebuilt layer's shift of levels depends on the structure that its search ended in, which all the methods share. In 76 such layers a second search moved it by a mean 22% (0.24 eV) in r²SCAN+rVV10, and by up to 2 eV, with a change of sign. It moved 78 plain overlayers' shifts by a mean 4%, and seven of those by 0.05 to 0.5 eV."], "members": [{"member": "F", "r²SCAN+rVV10": 1.28, "RPBE": 1.25, "rev-vdW-DF2": 1.24, "HSE06": 1.33}, {"member": "Cl", "r²SCAN+rVV10": 1.36, "RPBE": 1.34, "rev-vdW-DF2": 1.3, "HSE06": 1.4}], "agreement": {"margin": 0.03, "all methods": {"on_each_member's_sign": {"agree": 2, "disagree": 0}, "on_each_pair's_order": {"agree": 1, "disagree": 0}}, "RPBE against r²SCAN+rVV10": {"on_each_member's_sign": {"agree": 2, "disagree": 0}, "on_each_pair's_order": {"agree": 1, "disagree": 0}, "mean_difference": -0.025, "mean_absolute_difference_as_percent_of_the_mean_size": 1.9, "mean_absolute_difference_in_changes_between_members_as_percent_of_their_mean_size": 12.5}, "rev-vdW-DF2 against r²SCAN+rVV10": {"on_each_member's_sign": {"agree": 2, "disagree": 0}, "on_each_pair's_order": {"agree": 1, "disagree": 0}, "mean_difference": -0.05, "mean_absolute_difference_as_percent_of_the_mean_size": 3.8, "mean_absolute_difference_in_changes_between_members_as_percent_of_their_mean_size": 25.0}, "HSE06 against r²SCAN+rVV10": {"on_each_member's_sign": {"agree": 2, "disagree": 0}, "on_each_pair's_order": {"agree": 1, "disagree": 0}, "mean_difference": 0.045, "mean_absolute_difference_as_percent_of_the_mean_size": 3.4, "mean_absolute_difference_in_changes_between_members_as_percent_of_their_mean_size": 12.5}}}, {"quantity": "the energy to take off SiX₃(g), in eV", "methods_and_checks": ["r²SCAN+rVV10. Each value is one local removal from the lowest structure that a search found, with ligands from within 5 Å. What stays behind was only relaxed, so a value is an upper bound, and can jump by several eV between members with the atom that was within reach and how well its hole heals. All the methods share those structures, so their agreement doesn't make such a jump a trend in etching. None has been checked against a measurement. RPBE, rev-vdW-DF2 and HSE06 are single points on the r²SCAN+rVV10 structures and lattice, and of those only rev-vdW-DF2 has dispersion. The cell keeps the untreated lattice, so a modified layer can be strained. Energies have no zero-point, thermal or spin–orbit terms, and none is a barrier."], "members": [{"member": "F", "note": "Bonds cut: 1 C–Si. It had 3 of its 3 ligands already.", "r²SCAN+rVV10": 4.09, "RPBE": 3.16, "rev-vdW-DF2": 3.99, "HSE06": 3.82}, {"member": "Cl", "note": "Bonds cut: 1 C–Si. It had 3 of its 3 ligands already.", "r²SCAN+rVV10": 3.52, "RPBE": 2.29, "rev-vdW-DF2": 3.53, "HSE06": 3.04}], "agreement": {"margin": 0.03, "all methods": {"on_each_member's_sign": {"agree": 2, "disagree": 0}, "on_each_pair's_order": {"agree": 1, "disagree": 0}}, "RPBE against r²SCAN+rVV10": {"on_each_member's_sign": {"agree": 2, "disagree": 0}, "on_each_pair's_order": {"agree": 1, "disagree": 0}, "mean_difference": -1.08, "mean_absolute_difference_as_percent_of_the_mean_size": 28.4, "mean_absolute_difference_in_changes_between_members_as_percent_of_their_mean_size": 52.6}, "rev-vdW-DF2 against r²SCAN+rVV10": {"on_each_member's_sign": {"agree": 2, "disagree": 0}, "on_each_pair's_order": {"agree": 1, "disagree": 0}, "mean_difference": -0.045, "mean_absolute_difference_as_percent_of_the_mean_size": 1.4, "mean_absolute_difference_in_changes_between_members_as_percent_of_their_mean_size": 19.3}, "HSE06 against r²SCAN+rVV10": {"on_each_member's_sign": {"agree": 2, "disagree": 0}, "on_each_pair's_order": {"agree": 1, "disagree": 0}, "mean_difference": -0.375, "mean_absolute_difference_as_percent_of_the_mean_size": 9.9, "mean_absolute_difference_in_changes_between_members_as_percent_of_their_mean_size": 36.8}}}]}